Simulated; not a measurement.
{"formula": "BiSiTe3", "space_group": "R-3", "property": "point defect", "of": {"defect": "F on Te's site"}, "method": {"name": "HSE06 supercell at one k-point, with the atoms held where r²SCAN+rVV10 left them after a search in PBEsol, and corrected for its size", "program": "VASP 6.6.1, with our DFT code for the band gap and the permittivities, and pydefect 0.10.1 for the correction"}, "notes": ["Charges from +1 to −1 were calculated, in a supercell of 50 atoms whose images lie 11.1 Å apart. There, at one mean-value k-point, away from Γ, VASP relaxed ten defect structures with PBEsol, and then, with r²SCAN+rVV10, the best at each charge that the defect held. A relaxation stops, often at its first step in the second functional, once it is predicted to gain under 4 meV more in the first or 8 meV in the second, and that gain is counted. One that runs out of steps may have up to 50 meV left. The size correction (after Kumagai and Oba) uses a static permittivity of 10 to 33 by axis.", "Only the nearest neighbours are listed, so longer bonds may be left out.", "The remaining notes are on the crystal's structure and ground state.", "The ground state's two gaps alone don't show whether spin–orbit coupling has inverted the bands.", "Without spin–orbit coupling, the gap in r²SCAN+rVV10 of a compound of Pb, Bi or Po can be far wider than the real one, as it is in PbTe and Bi₂Te₃.", "With spin–orbit coupling a gap in r²SCAN+rVV10 is usually too narrow, unless the bands are inverted, so it needn't be nearer the real one than the gap without."], "values": {"host_band_gap_eV": 1.24, "stable_charges": [1, 0], "further_charges_may_be_stable": true, "transition_levels": [{"charges": "+1/0", "above_valence_band_eV": 0.86, "below_conduction_band_eV": 0.38}]}, "structure": {"cell": {"a": 7.302, "c": 21.84}, "sites": [["Bi", "6c", 0, 0, 0.1671], ["Si", "6c", 0, 0, 0.4471], ["Te", "18f", 0.002, 0.3272, 0.591]], "relaxed_in": "r²SCAN+rVV10", "starting_structure": "a calculated one from the Open Quantum Materials Database"}, "ground_state": {"method": "r²SCAN+rVV10", "program": "our DFT code", "energy_above_hull_meV_per_atom": 0, "magnetic_order": "none"}, "notes_on_the_results": {"notes": ["VASP then ran HSE06 on four of the defect's structures and on the perfect cell, with the atoms held. Those are the states that were stable in r²SCAN or might become so, and the hybrid hasn't tested any other charge. The valence-band top is the perfect cell's highest level, moved by r²SCAN's step from its k-point to the true top, and the gap of 1.2 eV is HSE06's by our DFT code. These values leave out spin–orbit coupling, which narrows the ground state's gap by 0.73 eV.", "As the Fermi level rises through the gap, the defect's charge goes from +1 to 0. (+1/0) lies 0.86 eV above the valence-band top and 0.38 eV below the conduction-band bottom. No negative state was found to be stable in the gap (but no starting structure put a second electron into the first one's distortion).", "Counting from the valence-band top, the study from r²SCAN+rVV10's energies, in the same gap, has (+1/0) at 0.69 eV. That study's energy at a charge of 0 isn't plain r²SCAN's, whose self-interaction tends to spread a carrier. The trapped electron's energy is taken from its orbital, as calculated in the same structure without that carrier. Not all of that study's levels are settled.", "At a charge of +1, it has 1 Si at 1.65 Å, where Te had 1 Si at 2.52 Å, and lies 0.9 Å off the site. At a charge of 0, with one unpaired electron and 85% of the atoms' spin on two Bi and two Te, it has 1 Si at 1.64 Å, where Te had 1 Si at 2.52 Å, and lies 1.0 Å off the site.", "With self-interaction taken out, the study in r²SCAN traps an electron 0.55 eV from the conduction-band bottom, at a charge of 0. Methods can differ by half an eV or more on such a carrier, even on one structure."], "on_the_method": {"known_error": "Twenty donors' levels were 0.13 eV from measured ones on average, but the eight deeper than 0.1 eV were 0.3 off and the worst 1.2."}}, "run_times": {"this_property": ["Our DFT code, r²SCAN single point, 2 runs (10 atoms): 7 s (32 k-points) and 12 s (5×5×5 k-mesh) on 4 vCPUs (AMD EPYC).", "Our DFT code, r²SCAN single point with band energies, 3 runs (10 atoms): from 7 s (32 k-points, bands at 4 k-points) to 21 s (32 k-points, bands at 51 k-points) on 4 vCPUs (AMD EPYC), summing to 38 s.", "Our DFT code, HSE06 single point with band energies (10 atoms, 4×4×4 k-mesh, bands at 2 k-points): 1.7 min on 16 vCPUs (AMD EPYC).", "Our DFT code, r²SCAN DFPT Γ-point phonons, permittivity and Born charges with their ground state (10 atoms, 81 k-points, further k-points of its own for the field's response): 97 s on 16 vCPUs (AMD EPYC).", "pydefect, finite-size charge corrections, 26 runs: 2 to 4 s each on 4 vCPUs (AMD EPYC), summing to 64 s.", "Its runs, timed or not, include those on the perfect crystal, and the semilocal search for the defect's structures."]}}